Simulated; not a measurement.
{"title": "B₂H₆(g) → BH₃* + BH₃(g), at the two atoms of one dimer (bare Ge and bare Ge) on otherwise H-covered Si(001)-2×1", "sort": "dissociative adsorption", "process": "epitaxy on Si from the vapour, or its doping, pretreatment or contamination", "equation": "B₂H₆(g) → BH₃* + BH₃(g)", "surface": "H-covered Si(001)-2×1: rows of dimers, eight to a cell. Each dangling bond bears H, except at the reacting site. The site is the two atoms of one dimer (Ge and Ge), which are bare. What it costs to uncover a site isn't counted. In the equation, * marks a group on the surface.", "molecules": ["diborane"], "series": [{"series": "dissociative adsorption, as the site's atoms change (reaction: B₂H₆(g) → BH₃* + BH₃(g); crystal: Si; face: (001)-2×1; cover of the other sites: H; site: the two atoms of one dimer)", "what_changes": "the site's atoms", "here": "at the two atoms of one dimer (bare Ge and bare Ge)"}, {"series": "dissociative adsorption, as the reaction changes (crystal: Si; face: (001)-2×1; cover of the other sites: H; at the two atoms of one dimer (bare Ge and bare Ge))", "what_changes": "the reaction", "here": "B₂H₆(g) → BH₃* + BH₃(g)"}, {"series": "dissociative adsorption, as the crystal changes (reaction: B₂H₆(g) → BH₃* + BH₃(g); face: (001)-2×1; cover of the other sites: H; strain: that of growth on Si; at the two atoms of one dimer (bare Ge and bare Ge))", "what_changes": "the crystal", "here": "Si"}, {"series": "dissociative adsorption, as the face changes (reaction: B₂H₆(g) → BH₃* + BH₃(g); crystal: Si; cover of the other sites: H; site's atoms: Ge and Ge)", "what_changes": "the face", "here": "(001)-2×1, at the two atoms of one dimer (bare Ge and bare Ge)"}], "method": {"slab": "The slab has 7 atomic layers, and was built at the bulk's r²SCAN+rVV10 lattice constants. Its lowest two layers are held, as is the underside's ending of H. The top's reconstruction and cover were chosen, and weren't tested against others. For this record DFT relaxed all but the 64 held atoms of the slab's 158 (Ge₂Si₁₁₀H₄₆), in a periodic cell of 15.37 by 15.37 Å at 90° (2.36 nm²) that is 27.5 Å high.", "dft": "Plane-wave PAW DFT in our DFT code, with a cutoff of 510 eV (around which the plane waves fade out), the single k-point (0.25, 0.25), Gaussian smearing of 0.02 eV and a dipole correction. Each gas is one molecule in a box, at the same cutoff. Structures were converged on r²SCAN+rVV10's own forces, to 0.03 eV/Å unless a doubt says otherwise, by our optimiser, in which a learned potential only chooses the next point. Each energy is then a single point with a search for lower electronic states, magnetic ones included. The values in HSE06-D3(BJ), rev-vdW-DF2, RPBE and ωB97M-V are such single points on r²SCAN+rVV10's structures, and not those methods' own minima or saddles. RPBE has no dispersion term, so can put a state that dispersion binds, as it does a large adsorbed molecule, far too high.", "search": "Paths were searched with the potential PET-MAD (PET-MAD-S 1.6, learned from r²SCAN without spin), with D3(BJ) added. From 2 choices of reacting atoms it relaxed 319 poses with the bonds half made, tried to climb from 46 of them to saddles, and drove the bonds from 30 other starts, and found 18 paths, repeats included. 3 of the lowest paths were then tried in DFT. The record gives one that runs downhill from the gas if there is one, and otherwise the lowest, preferring those without side reactions. Each saddle has a negative curvature in DFT, and was followed down on both sides. A lower path, or another reaction altogether, may exist. Any barrier between the gas and the path's start wasn't searched for in DFT.", "clusters": "A value “on a cluster” is the slab's in ωB97M-V, plus the named method's less ωB97M-V's on H18B2Ge2Si7, which is cut from each structure around the reacting atoms, with H on its 12 cut bonds. A gas is its own cluster. Those runs are our DFT code's, all-electron and scalar-relativistic, with the functionals in x2c-TZVPPall with added diffuse functions, and with no counterpoise correction. CCSD(T) is on restricted Hartree–Fock orbitals, with a frozen core and frozen natural orbitals, in x2c-TZVPPall, and MP2 adds the step to x2c-QZVPPall with diffuse functions, without extrapolating. Whatever the cluster leaves out, such as most of a molecule's binding by dispersion, stays the hybrid's. As a test of the cut, the change from r²SCAN+rVV10 to ωB97M-V in the reaction energy differs by 0.04 eV between cluster and slab, or 9% of that value.", "zero_point_terms": "They are harmonic, from the vibrations of 12 atoms at and around the reacting bonds, with all the others held. Each is for r²SCAN+rVV10's own states, and needn't suit a method whose value is between others.", "warnings": "The optimiser's points go through the program's interface for dynamics, which can warn of a trajectory's energy whenever the search jumps to an unrelated structure. A real change of electronic state at a given structure shows against its single point, and is then listed as a doubt."}, "known_errors": ["This sort of step missed our check against measurements. Against 3 measured activation energies of hydrides' and HCl's sticking on Si(001) and Ge(001), with zero-point terms added and the lowest of our mechanisms for each, r²SCAN+rVV10 was off by 0.33 eV on average (98% of their mean size), and too low in each. On the same structures the error was 0.26 eV (77%) in HSE06-D3(BJ), 0.21 eV (62%) in rev-vdW-DF2, 0.19 eV (57%) in RPBE. An apparent activation energy of sticking is only a rough measure of the saddle's energy from the gas.", "In 94 random steps of this kind, a second search with two to four times the tries found a path more than 0.1 eV lower, or one with no barrier, in 6, where barriers averaged 1.0 eV. Six slower ones hadn't ended, and neither search can find a mechanism that wasn't among its routes.", "On our structures, mostly of non-metals, VASP's single points repeated 133 of r²SCAN+rVV10's barriers to 0.008 eV on average (1% of their mean size), and 159 reaction energies to 0.012 eV (1%). A finer k-mesh moved such values by under 0.01 eV on average (under 1%), and by 0.17 eV at most.", "Energies are electronic ones, extrapolated to no smearing, with no zero-point, thermal or entropy terms and no spin–orbit coupling. They hold for this slab and coverage, and the slab's size wasn't varied for this case."], "reacting_bonds": {"site_and_mechanism": "one BH₃ stays on a surface Ge atom", "bonds_to_form": ["B159–Ge12"], "bonds_to_break": ["B159–B160", "B159–H161", "B160–H162"], "bonds_free_to_break_or_stay": ["B159–H164"]}, "outcome": "One saddle was found on the path. After that the atoms had to be dragged into the product's bonding, and fell out of it when they were let go, so the path's end is no minimum. The path's end lies 0.31 eV above the saddle, so the whole step needs more than its barrier. The path's largest rise is from the adsorbed complex to the products apart.", "values": [{"quantity": "barrier, for a part of the step", "definition": "The energy of the saddle less that of the adsorbed complex. The path itself starts 0.04 eV above the latter, and no barrier between those two was calculated.", "eV": {"r²SCAN+rVV10": 0.42, "CCSD(T) on a cluster": 0.6, "HSE06-D3(BJ)": 0.48, "rev-vdW-DF2": 0.53, "RPBE": 0.44, "ωB97M-V": 0.64}, "agreement": "The slab's 4 methods with dispersion span 0.22 eV, or 52% of r²SCAN+rVV10's value.", "zero_point_term_to_add_eV": {"r²SCAN+rVV10": -0.08}}, {"quantity": "saddle's energy from the gas, for a part of the step", "definition": "The energy of the saddle less that of the reactants apart. It's negative where the saddle lies below the gas's level.", "eV": {"r²SCAN+rVV10": 0.09, "CCSD(T) on a cluster": 0.23, "HSE06-D3(BJ)": 0.06, "rev-vdW-DF2": 0.19, "RPBE": 0.62, "ωB97M-V": 0.22}, "agreement": "The slab's 4 methods with dispersion agree on the sign, and span 0.16 eV. RPBE, without dispersion, has the same sign as r²SCAN+rVV10.", "zero_point_term_to_add_eV": {"r²SCAN+rVV10": -0.06}}, {"quantity": "largest rise", "definition": "Each method's own largest rise from one state to a later one, between the reactants and the products, among the states that it calculated. In r²SCAN+rVV10 it's from the adsorbed complex to the products apart.", "eV": {"r²SCAN+rVV10": 0.83, "CCSD(T) on a cluster": 0.69, "HSE06-D3(BJ)": 0.95, "rev-vdW-DF2": 1.01, "RPBE": 0.9, "ωB97M-V": 0.8}, "agreement": "The slab's 4 methods with dispersion span 0.21 eV, or 25% of r²SCAN+rVV10's value.", "zero_point_term_to_add_eV": {"r²SCAN+rVV10": -0.22}}, {"quantity": "adsorption energy", "definition": "The energy of the adsorbed complex less that of the reactants apart. It's negative where the gas binds, before it reacts. Only places near the reacting sites were searched.", "eV": {"r²SCAN+rVV10": -0.33, "CCSD(T) on a cluster": -0.36, "HSE06-D3(BJ)": -0.42, "rev-vdW-DF2": -0.34, "RPBE": 0.18, "ωB97M-V": -0.43}, "agreement": "The slab's 4 methods with dispersion agree on the sign, and span 0.10 eV, or 30% of r²SCAN+rVV10's value. RPBE, without dispersion, has the opposite sign to r²SCAN+rVV10.", "zero_point_term_to_add_eV": {"r²SCAN+rVV10": 0.02}}, {"quantity": "reaction energy", "definition": "The energy of the products apart less that of the reactants apart. It's negative where the step releases energy. The surface after was relaxed from this path's end, and may not be in its lowest form.", "eV": {"r²SCAN+rVV10": 0.49, "CCSD(T) on a cluster": 0.33, "HSE06-D3(BJ)": 0.53, "rev-vdW-DF2": 0.67, "RPBE": 0.9, "ωB97M-V": 0.37}, "agreement": "The slab's 4 methods with dispersion agree on the sign, and span 0.30 eV, or 61% of r²SCAN+rVV10's value. RPBE, without dispersion, has the same sign as r²SCAN+rVV10.", "zero_point_term_to_add_eV": {"r²SCAN+rVV10": -0.2}}], "notes": ["Where two minima follow each other on the path, the saddle between them wasn't located. They can differ in conformation or in bonding.", "A separate search over sites and conformers found no product of this equation alone that lies more than 0.05 eV below this path's.", "No rate is given, since the barrier or the vibrations that were calculated don't support one."], "states": {"about": "All of these are r²SCAN+rVV10's, unless a key names another method. An atom's number is its place in the cell, and a bonded neighbour is any atom within about 1.3 times the sum of the covalent radii, which at a saddle can be a mere contact. Energies count from the surface before the step, with any arriving gas far away. An imaginary wavenumber is from DFT's curvature along a direction that the optimiser's model gave, so its size is a lower limit. Stiff vibrations are the harmonic ones above 1300 cm⁻¹, of the atoms around the reacting bonds alone. Bader's charges are left out where their basins were doubtful, and on a slab with covalent bonds between like atoms, where their signs can mislead. Löwdin's are on another scale, and are too positive by the electrons that their orbitals miss, as their mean shows. A slab's gap and edges are those of the whole thin slab at its k-points, surface states and underside included, so they aren't the material's own. Those points omit Γ, so they can overstate even the slab's gap, and serve only to compare states. Where a molecule has no bound empty level, its LUMO is a state of its box. The dipole is the whole cell's, and is positive where its positive end is on top.", "in_order": [{"state": "the surface before the step", "is": "a minimum", "bonded_neighbours_Å": {"Ge12": "Si24 2.47, Si28 2.47, Ge11 2.48"}, "loewdin_charges_e": {"Ge12": -0.16, "mean of all atoms": 0.04}, "gap_eV": {"r²SCAN+rVV10": 1.22, "HSE06-D3(BJ)": 1.64}, "band_edges_from_the_vacuum_eV": {"r²SCAN+rVV10": {"highest_filled": -5.28, "lowest_empty": -4.06}, "HSE06-D3(BJ)": {"highest_filled": -5.48, "lowest_empty": -3.83}}, "dipole_e_Å": 0.16}, {"state": "the arriving gas", "is": "a molecule of B₂H₆", "lengths_Å": {"B159–B160": 1.75, "B159–H161": 1.31, "B160–H162": 1.31, "B159–H164": 1.19}, "stiff_vibrations_per_cm": [1711, 1884, 2027, 2189, 2600, 2614, 2691, 2706], "bonded_neighbours_Å": {"B159": "H163 1.19, H164 1.19, H162 1.31, H161 1.31, B160 1.75", "B160": "H166 1.19, H165 1.19, H161 1.31, H162 1.31, B159 1.75", "H161": "B160 1.31, B159 1.31", "H162": "B159 1.31, B160 1.31"}, "loewdin_charges_e": {"B159": -0.15, "B160": -0.15, "H161": 0.21, "H162": 0.21, "mean of all atoms": 0.05}, "homo_lumo_gap_eV": {"r²SCAN+rVV10": 6.54, "HSE06-D3(BJ)": 7.48}}, {"state": "the adsorbed complex", "is": "a minimum off the path, the lowest that was found with the gas whole, which may lie at another site", "energy_eV": -0.33, "lengths_Å": {"B159–B160": 1.74, "B159–H161": 1.3, "B160–H162": 1.33, "B159–H164": 1.21, "H164–Ge12": 2.15, "B159–Ge12": 3.19}, "stiff_vibrations_per_cm": [1667, 1847, 2056, 2176, 2408, 2611, 2680, 2709], "bonded_neighbours_Å": {"Ge12": "Si24 2.39, Si28 2.39, Ge11 2.51", "B159": "H163 1.19, H164 1.21, H161 1.30, H162 1.30, B160 1.74", "B160": "H165 1.19, H166 1.19, H162 1.33, H161 1.33, B159 1.74", "H161": "B159 1.30, B160 1.33", "H162": "B159 1.30, B160 1.33", "H164": "B159 1.21"}, "loewdin_charges_e": {"Ge12": 0.2, "B159": -0.12, "B160": -0.15, "H161": 0.22, "H162": 0.22, "H164": 0.04, "mean of all atoms": 0.04}, "gap_eV": {"r²SCAN+rVV10": 1.48, "HSE06-D3(BJ)": 1.9}, "dipole_e_Å": 0.33}, {"state": "the path's start", "is": "a minimum", "energy_eV": -0.3, "lengths_Å": {"B159–Ge12": 3.69, "B159–B160": 1.74, "B159–H161": 1.32, "B160–H162": 1.33, "B159–H164": 1.22}}, {"state": "the saddle", "is": "a saddle", "energy_eV": 0.09, "lengths_Å": {"B159–Ge12": 2.53, "B159–B160": 1.88, "B159–H161": 1.77, "B160–H162": 1.34, "B159–H164": 1.28}, "angles_deg": {"B160–B159–Ge12": 124, "H161–B159–Ge12": 163, "H164–B159–Ge12": 106}, "imaginary_wavenumber_per_cm": 338, "stiff_vibrations_per_cm": [1339, 1749, 1953, 2088, 2426, 2567, 2642, 2681], "bonded_neighbours_Å": {"Ge12": "Si24 2.43, Si28 2.44, Ge11 2.49, B159 2.53", "B159": "H163 1.18, H164 1.28, H162 1.28, B160 1.88, Ge11 2.44, Ge12 2.53", "B160": "H166 1.19, H165 1.19, H161 1.22, H162 1.34, B159 1.88", "H161": "B160 1.22", "H162": "B159 1.28, B160 1.34"}, "loewdin_charges_e": {"Ge12": -0.09, "B159": -0.16, "B160": -0.36, "H161": 0.14, "H162": 0.21, "mean of all atoms": 0.04}, "gap_eV": {"r²SCAN+rVV10": 1.83, "HSE06-D3(BJ)": 2.23}, "dipole_e_Å": -0.1, "other_bonds_since_the_reactants": "Ge11–B159 and Ge11–H164 formed"}, {"state": "intermediate 1", "is": "a minimum", "energy_eV": -0.11, "lengths_Å": {"B159–Ge12": 2.13, "B159–B160": 2.15, "B159–H161": 2.45, "B160–H162": 1.39, "B159–H164": 1.37}, "other_bonds_since_the_reactants": "Ge11–B159 and Ge11–H164 formed"}, {"state": "the path's end", "is": "no minimum, but the point to which the atoms were dragged", "energy_eV": 0.39, "lengths_Å": {"B159–Ge12": 2.12, "B159–B160": 3.7, "B159–H161": 3.78, "B160–H162": 2.85, "B159–H164": 1.4}, "other_bonds_since_the_reactants": "Ge11–B159 and Ge11–H164 formed"}, {"state": "the surface after the step", "is": "a minimum", "lengths_Å": {"B159–Ge12": 2.12, "B159–H164": 1.4}, "stiff_vibrations_per_cm": [1342, 1580, 2533, 2640], "bonded_neighbours_Å": {"Ge12": "B159 2.12, Si24 2.39, Si28 2.39, Ge11 2.50", "B159": "H162 1.20, H163 1.20, H164 1.40, Ge12 2.12, Ge11 2.33", "H162": "B159 1.20"}, "loewdin_charges_e": {"Ge12": 0.05, "B159": -0.44, "H162": 0.08, "mean of all atoms": 0.04}, "gap_eV": {"r²SCAN+rVV10": 1.89, "HSE06-D3(BJ)": 2.3}, "band_edges_from_the_vacuum_eV": {"r²SCAN+rVV10": {"highest_filled": -5.38, "lowest_empty": -3.49}, "HSE06-D3(BJ)": {"highest_filled": -5.59, "lowest_empty": -3.29}}, "dipole_e_Å": 0.08, "other_bonds_since_the_reactants": "Ge11–B159 and Ge11–H164 formed"}, {"state": "the leaving gas", "is": "a molecule of BH₃", "stiff_vibrations_per_cm": [2561, 2691, 2691], "bonded_neighbours_Å": {"B160": "H166 1.19, H165 1.19, H161 1.19", "H161": "B160 1.19"}, "loewdin_charges_e": {"B160": 0.02, "H161": 0.06, "mean of all atoms": 0.05}, "homo_lumo_gap_eV": {"r²SCAN+rVV10": 6.27, "HSE06-D3(BJ)": 7.17}}]}, "structures": {"about": "Positions in Å of the reacting groups and the atoms that hold them, with the vacuum along +z. The slab is periodic in its plane, so two bonded atoms may be printed a cell apart. The minima and saddles are r²SCAN+rVV10's.", "the path's start": "Ge11 8.69 7.69 14.70; Ge12 11.11 7.69 15.40; Si24 11.43 5.83 13.81; Si28 11.42 9.55 13.81; B159 8.12 7.44 17.55; B160 8.13 8.68 18.77; H161 7.25 7.74 18.49; H162 9.02 8.33 17.86; H163 8.53 6.34 17.71; H164 7.58 7.74 16.50; H165 8.60 8.43 19.83; H166 7.67 9.74 18.50", "the saddle": "Ge11 8.64 7.69 14.69; Ge12 11.07 7.68 15.25; Si24 11.42 5.77 13.79; Si28 11.41 9.60 13.80; B159 9.30 7.52 17.04; B160 9.11 8.76 18.44; H161 8.34 7.81 18.50; H162 9.91 8.60 17.38; H163 9.60 6.41 17.31; H164 8.18 7.64 16.45; H165 9.94 8.70 19.30; H166 8.57 9.79 18.17", "the surface after the step": "Ge11 8.54 7.69 14.76; Ge12 11.01 7.69 15.12; Si24 11.42 5.74 13.78; Si28 11.41 9.63 13.78; B159 9.70 7.69 16.78; H162 9.72 8.74 17.35; H163 9.73 6.64 17.35; H164 8.34 7.68 16.43"}, "run_times": ["relaxations with the learned potential PET-MAD and D3(BJ) (158 atoms): 49 s on 8 vCPUs (AMD EPYC).", "search for the step's paths with the learned potential PET-MAD and D3(BJ), 2 runs (166 atoms): 3,848 to 10,382 s each on 16 vCPUs (AMD EPYC).", "r²SCAN+rVV10 relaxation in our DFT code, with the learned potential PET-MAD choosing the steps, 19 runs (158 to 166 atoms): 48 to 192 s each on 16 vCPUs (AMD EPYC, Intel Xeon).", "r²SCAN+rVV10 single point in our DFT code, with a search for lower electronic states, 23 runs (158 to 166 atoms): 80 to 187 s each on 16 vCPUs (AMD EPYC, Intel Xeon).", "r²SCAN+rVV10 relaxation of a molecule in our DFT code, with the learned potential PET-MAD choosing the steps, 3 runs (4 to 8 atoms): 18 to 23 s each on 8 vCPUs (AMD EPYC).", "r²SCAN+rVV10 single point of a molecule in our DFT code, with a search for lower electronic states, 3 runs (4 to 8 atoms): 19 to 25 s each on 8 vCPUs (AMD EPYC).", "r²SCAN+rVV10 search for saddles and their ends in our DFT code, with the learned potential PET-MAD choosing the steps, 2 runs (166 atoms): 2,593 to 5,821 s each on 16 vCPUs (AMD EPYC, Intel Xeon).", "search for the lowest product with the learned potential PET-MAD and D3(BJ) (166 atoms): 254 s on 16 vCPUs (AMD EPYC).", "rev-vdW-DF2 single point of a molecule in our DFT code, with a search for lower electronic states, 3 runs (4 to 8 atoms): 9 to 20 s each on 8 vCPUs (AMD EPYC).", "RPBE single point of a molecule in our DFT code, with a search for lower electronic states, 3 runs (4 to 8 atoms): 6 to 11 s each on 8 vCPUs (AMD EPYC).", "HSE06-D3(BJ) single point of a molecule in our DFT code, with a search for lower electronic states, 3 runs (4 to 8 atoms): 13 to 19 s each on 8 vCPUs (AMD EPYC).", "ωB97M-V single point of a molecule in our DFT code, with a search for lower electronic states, 3 runs (4 to 8 atoms): 35 to 51 s each on 8 vCPUs (AMD EPYC).", "rev-vdW-DF2 single point in our DFT code, with a search for lower electronic states, 4 runs (158 to 166 atoms): 59 to 102 s each on 16 vCPUs (AMD EPYC).", "RPBE single point in our DFT code, with a search for lower electronic states, 4 runs (158 to 166 atoms): 41 to 85 s each on 16 vCPUs (AMD EPYC, Intel Xeon).", "HSE06-D3(BJ) single point in our DFT code, with a search for lower electronic states, 4 runs (158 to 166 atoms): 22 to 30 s each on one H200.", "ωB97M-V single point in our DFT code, with a search for lower electronic states, 4 runs (158 to 166 atoms): 65 to 78 s each on one H200.", "r²SCAN+rVV10 force constants by finite differences in our DFT code, 7 runs (158 to 166 atoms): 275 to 1,421 s each on 16 vCPUs (AMD EPYC, Intel Xeon).", "r²SCAN+rVV10 force constants by finite differences in our DFT code, 3 runs (4 to 8 atoms): 37 to 106 s each on 8 vCPUs (AMD EPYC, Intel Xeon).", "rev-vdW-DF2 single points on 3 structures in our DFT code, with a search for lower electronic states (166 atoms): 288 s on 16 vCPUs (AMD EPYC).", "RPBE single points on 3 structures in our DFT code, with a search for lower electronic states (166 atoms): 245 s on 16 vCPUs (AMD EPYC).", "HSE06-D3(BJ) single points on 3 structures in our DFT code, with a search for lower electronic states (166 atoms): 66 s on one H200.", "ωB97M-V single points on 3 structures in our DFT code, with a search for lower electronic states (166 atoms): 231 s on one H200.", "single points of a molecule or a capped cluster in HSE06-D3(BJ), ωB97M-V, r²SCAN+rVV10, in a triple-zeta basis, in our DFT code, 6 runs (4 to 29 atoms): 3 to 98 s each on 8 vCPUs (AMD EPYC, Intel Xeon).", "CCSD(T) of a molecule or a capped cluster in a triple-zeta basis, with MP2 in a quadruple-zeta one, in our DFT code, 4 runs (21 to 29 atoms): 73 to 314 s each on 32 vCPUs (AMD EPYC).", "CCSD(T) of a molecule or a capped cluster in a triple-zeta basis, with MP2 in a quadruple-zeta one, in our DFT code, 2 runs (4 to 8 atoms): 5 to 9 s each on 8 vCPUs (AMD EPYC, Intel Xeon)."]}